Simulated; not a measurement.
{"formula": "KAg2CrCl6", "space_group": "R3", "property": "Bader charges", "method": {"name": "r²SCAN+U+rVV10 (U = 1 eV on Cr), with Bader's analysis of the density", "program": "our DFT code", "known_error": "In our tests on over 100 crystals, our DFT code's and VASP's mean charges of an element differed by 0.01 e in the median, and by about 0.3 e at most, in perchlorates, where our DFT code's match a calculation with all the electrons."}, "notes": ["A Bader charge is not an oxidation state: in a salt it's usually smaller, and in an alloy it also counts how the atoms share the space.", "Our own script averages the atoms' charges, and gives any maximum of the density on a bond between two like atoms of a non-metal or metalloid to those atoms.", "The remaining notes are on the crystal's structure and ground state.", "In our tests on five chlorides and bromides, the gap in r²SCAN with a U was up to 1.5 eV too narrow.", "r²SCAN+U+rVV10 can choose the wrong magnetic order, or give one to a crystal that really has none."], "caution": "The crystal's structure or ground state is in some doubt; see the notes after the results.", "structure": {"cell": {"a": 6.777, "c": 18.242}, "sites": [["K", "3a", 0, 0, 0], ["Ag", "3a", 0, 0, 0.1889], ["Ag", "3a", 0, 0, 0.7135], ["Cr", "3a", 0, 0, 0.5146], ["Cl", "9b", 0.0031, 0.2924, 0.4411], ["Cl", "9b", 0.0746, 0.7004, 0.259]], "relaxed_in": "r²SCAN+U+rVV10 (U = 1 eV on Cr)", "starting_structure": "a calculated one from the Alexandria database"}, "values": {"mean_charges_e": {"K": 0.86, "Ag": 0.63, "Cr": 1.67, "Cl": -0.63}, "mean_basin_volumes_Å3": {"K": 20.1, "Ag": 20.3, "Cr": 9.2, "Cl": 28.4}}, "ground_state": {"method": "r²SCAN+U+rVV10", "program": "our DFT code", "energy_above_hull_meV_per_atom": 51, "magnetic_order": "ferromagnetic", "kind_of_order_is_decided_in_this_method": false}, "notes_on_the_results": {"notes": ["The remaining notes are on the crystal's structure and ground state.", "Started from a learned potential's guess instead, DFT relaxes the crystal into another form, with space group R-3 and 26.15 Å³ per atom, which is 9 meV per atom lower, and which the energy above the hull doesn't count.", "The magnetic order is undecided, since the lowest states are too close to rank with confidence."]}, "run_times": {"this_property": ["Our DFT code, r²SCAN+U+rVV10 single point with Bader charges (10 atoms, 200 k-points, spin-polarised): 39 s on 16 vCPUs (Intel Xeon)."]}}